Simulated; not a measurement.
{"formula": "Y(SeO3)Cl", "space_group": "Pnma", "property": "refractive index and optical absorption", "method": {"name": "r²SCAN by independent particles, moved to HSE06's gap, without excitons, local fields, phonons or spin–orbit coupling", "program": "dft", "known_error": "In our tests on 54 crystals with direct gaps over 1.2 eV, it missed the refractive index measured below the gap by 3% on average, while Abbe numbers were about a quarter too high, and absorption near the edge was often only half the measured."}, "notes": ["Local fields, which are strong in a molecule or a molecular ion, would lower the index most along its bonds, and can halve the birefringence.", "The onsets share the error of HSE06's gap. In our tests on 19 crystals other than halides to which it gave over 6 eV, HSE06 missed the measured gap, mostly an edge of absorption, by 0.65 eV on average, and was usually too narrow.", "Coordinates of k are in the reciprocal axes of the conventional cell.", "The remaining notes are on the crystal's structure and ground state.", "The gap in r²SCAN is typically 20 to 30% too narrow, by our tests."], "values": {"refractive_index_at_long_wavelengths": 1.78, "electronic_permittivity": 3.18, "refractive_index_at_589_nm": 1.81, "refractive_index_at_589_nm_by_polarisation": {"along a": 1.76, "along b": 1.81, "along c": 1.86}, "birefringence_at_long_wavelengths": 0.093, "birefringence_at_589_nm": 0.101, "abbe_number": 41, "onset_of_direct_absorption_at_1_per_μm_eV": 6.1, "onset_above_band_gap_eV": 0.08, "onset_of_direct_absorption_at_10_per_μm_eV": 6.12, "direct_absorption_at_589_nm_per_μm": 0, "efficiency_of_an_ideal_solar_cell_0.5_μm_thick_by_direct_absorption_percent": 0.0}, "structure": {"cell": {"a": 7.295, "b": 6.941, "c": 8.801}, "sites": [["Y", "4c", 0.1045, 0.25, 0.0387], ["Se", "4c", 0.2116, 0.25, 0.6327], ["Cl", "4c", 0.4374, 0.25, 0.1844], ["O", "4c", 0.2512, 0.25, 0.8199], ["O", "8d", 0.1409, 0.573, 0.0693]], "relaxed_in": "r²SCAN", "starting_structure": "a calculated one from the Materials Project"}, "ground_state": {"method": "r²SCAN", "program": "dft", "energy_above_hull_meV_per_atom": 0, "magnetic_order": "none"}, "notes_on_the_results": {"notes": ["Every transition is moved up by 1.04 eV, which makes the least direct gap 6.10 eV, as in HSE06. The band gap in HSE06 is 6.02 eV, and without phonons nothing is absorbed between the two.", "The transition across r²SCAN's least direct gap, at a point near k = (0.38, 0.25, 0.08), is weak: its Kane energy 2|p|²/m is 0.57 eV, as a mean over polarisations (0.06 along a, 1.6 along b and 0.01 along c). That is summed over the 2 transitions within about 0.03 eV of the lowest. The first transition at that point whose mean Kane energy is 1 eV or more lies 1.41 eV higher. But absorption is strong just above that gap, so the transition across the least direct gap doesn't describe the edge.", "Some polarisation reaches 1 per μm at 6.10 eV, and at 6.23 eV all of them do, a spread of 0.13 eV. By axis, it is first reached at 6.12 eV along a, 6.10 eV along b and 6.23 eV along c.", "Up to 13 eV, the mean ε₂, smoothed by 0.1 eV, has 6 peaks, of which the lowest in energy and the most prominent are 1.5 at 6.3 eV, 3.7 at 7.1 eV, 4.3 at 8.9 eV and 3.7 at 12.1 eV."]}, "run_times": {"this_property": ["HSE06 single point with band energies (24 atoms, 3×3×3 k-mesh, bands at 9 k-points): 54 s on 16 vCPUs (Intel Xeon).", "r²SCAN single point with independent-particle optics (24 atoms, 36 k-points, 18-point k-mesh for the optics, 212 bands, k·p interpolation between the k-points): 3.0 min on 4 vCPUs (AMD EPYC).", "r²SCAN single point with independent-particle optics (24 atoms, 36 k-points, 1 k-point for the optics, 73 empty bands): 54 s on 4 vCPUs (AMD EPYC).", "Together these used 30 vCPU-minutes."]}}